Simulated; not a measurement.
{"material": "P4/mmm NbIr(100) on P6/mmm YGa₂(10-11)", "family": "joints between two conductors", "design": {"substrate": "YGa2", "film": "NbIr", "fit": 1}, "method": "One abrupt interface between two stoichiometric slabs in vacuum, at 0 K, with the film strained to the substrate. Indices are on the axes of each space group's standard setting. Each crystal was relaxed beforehand in r²SCAN+rVV10 in VASP. The learned potential PET-MAD ranked its faces and endings, and with D3 chose the arrangement, and but for magnetic metals and some other magnets set the film's thinning and inner displacements and each slab's far face, which DFT holds as they are. r²SCAN+rVV10 in our DFT code (PAW, 480 eV, dipole correction) relaxed up to 6 Å on each side of the interface, and the same atoms of each slab alone, for up to three pairs of endings. The values are those of the pair with the highest work of separation less the cost of its two cuts, which is the potential's less what the bare slabs gain in DFT.", "check_against_measurements": {"summary": "The works were compared with published values for 30 pairs. The 6 pairs of solid elements, whose values rest on estimated surface energies, were 0.27 J/m² off (root mean square), but the 24 of a metal on a carbide, nitride or boride, mostly measured as liquid drops and then raised by 28% (the median by which the solid metals' calculated surface energies exceed their liquids' measured surface tensions), were 1.3 J/m² too high on average, and their differences hardly beat predicting none (1.15 against 1.26 J/m²). The work functions of 41 faces, nearly all of elements, were 0.31 eV off, and 0.11 eV too low on average. Works between other compounds, and the distance, are unchecked. About a fifth of the library was added after this comparison: most of its magnets, ordered alloys and semimetals, every crystal of over 24 atoms, and those with Pr, Nd or a noble gas.", "properties": {"work of separation": {"bar": "missed, with an error in a change of 1.18 J/m², against a bar of 0.45 and 1.44 for predicting no change", "least_change_taken_as_resolved": "1.45 J/m²"}, "contact potential": {"bar": "missed, with an error in a change of 0.41 eV, against a bar of 0.30 and 0.82 for predicting no change", "least_change_taken_as_resolved": "0.45 eV"}}}, "warnings": ["Nothing tests how far the two crystals would react in time, or whether this interface could be grown. Other faces, endings or oxygen contents can give very different values."], "substrate": {"formula": "YGa2", "space_group": "P6/mmm", "lattice_lengths_A": [4.164, 4.164, 4.111], "face": "(10-11)", "cells_in_the_ending": 1, "outer_planes_before_relaxing": "Ga, Y at 0.5 Å, Ga at 0.9 Å, Ga at 2.7 Å", "on_the_relaxed_bare_face": "each element's outermost atom lies at a depth of 0.0 Å for Ga and 0.4 Å for Y", "bare_work_function_eV": 4.16}, "film": {"formula": "NbIr", "space_group": "P4/mmm", "lattice_lengths_A": [2.853, 2.853, 3.857], "face": "(100)", "cells_in_the_ending": 1, "outer_planes_before_relaxing": "Ir, Nb at 1.4 Å, Ir at 2.9 Å", "on_the_relaxed_bare_face": "each element's outermost atom lies at a depth of 0.0 Å for Ir and 1.1 Å for Nb", "note": "The lattice lengths are the unstrained crystal's, and the bare levels the strained film's.", "bare_work_function_eV": 4.54}, "fit": "4 cells of NbIr(100) on 2 of YGa₂(10-11), with [010] along [11-2-3], in 45.5 Å² and 70 atoms; the film is strained by +2.6% and +0.9% in the plane and −1.4% along its normal", "values": {"work_of_separation_J_per_m2": 3.85, "shortest_distance_across_A": 2.45, "contact_potential_eV": 0.38}, "standard_errors": {}, "definitions": {"work_of_separation_J_per_m2": "The energy to part the interface into two relaxed slabs, with the film still strained.", "shortest_distance_across_A": "The shortest distance between an atom of the substrate and one of the film.", "contact_potential_eV": "The film's work function less the substrate's, on the bare faces that join."}, "search": ["the learned potential PET-MAD, with D3's dispersion, relaxed 32 placings of 2 pairs of endings, and has a work of separation of 4.20 J/m² for this one", "YGa₂ ends, before relaxing and in one cell of its face, in Ga, Y at 0.5 Å, Ga at 0.9 Å, Ga at 2.7 Å", "NbIr ends, before relaxing and in one cell of its face, in Ir, Nb at 1.4 Å, Ir at 2.9 Å", "NbIr's (100) is (110) on the fcc-like axes that are often used for it"], "other_endings": ["in the same DFT with NbIr ending in Nb, Ir at 1.4 Å, Nb at 2.9 Å, which ranks 0.83 J/m² behind: contact potential −0.39 eV and work of separation 2.99 J/m², with a bare work function of 3.77 eV for NbIr and Nb–Ga nearest across (its joined cell's furthest atom, of Ga, moved 0.55 Å)"], "bonding": "shortest distance across 2.45 Å (Ir–Ga, the film's atom first); contacts within 1.17 times their covalent radii and 0.7 Å of both atoms' shortest: Ir–Ga 19.8 per nm² at 2.45–3.03 Å, Ir–Y 6.6 per nm² at 2.68–2.87 Å, Nb–Ga 6.6 per nm² at 2.88–3.12 Å, Nb–Y 2.2 per nm² at 3.54 Å", "structure": {"cell_A": [[-2.082, 5.468, 0.0], [-6.246, -5.468, 0.0], [0.0, 0.0, 40.32]], "symbols": "Ga Y Ga Ga Y Ga Ga Y Ga Ga Y Ga Ga Y Ga Ga Y Ga Ga Y Ga Ga Y Ga Ga Y Ga Ga Y Ga Nb Ir Nb Ir Nb Ir Nb Ir Nb Ir Nb Ir Nb Ir Nb Ir Nb Ir Nb Ir Nb Ir Nb Ir Nb Ir Nb Ir Nb Ir Nb Ir Nb Ir Nb Ir Nb Ir Nb Ir", "substrate_atoms": 30, "positions_from_the_learned_potential_A": [[-2.09, 3.34, 7.33], [-6.26, -4.15, 7.73], [-6.26, -0.99, 7.98], [-2.09, 0.6, 9.91], [-2.08, 3.81, 10.42], [-6.25, -4.03, 10.84], [-6.25, -2.42, 12.63], [-2.08, 0.71, 13.08], [-2.08, 3.84, 13.53], [-2.09, 5.44, 15.35], [-6.29, -2.35, 15.81], [-2.08, 0.87, 16.22], [-2.17, 2.3, 18.26], [-4.15, 0.08, 18.44], [-6.32, -2.24, 19.07], [-4.17, -2.13, 7.33], [-4.17, 1.32, 7.73], [-2.09, -0.99, 7.98], [-6.25, 0.6, 9.91], [-4.16, -1.66, 10.42], [-4.17, 1.44, 10.84], [-4.16, 3.05, 12.63], [-6.25, 0.71, 13.08], [-4.16, -1.63, 13.53], [-4.13, 0.02, 15.27], [-4.14, 3.13, 15.85], [-6.21, 0.76, 16.18], [-4.2, -2.95, 17.85], [-8.11, 0.13, 18.49], [-4.39, 3.27, 19.14], [-3.0, -1.07, 32.99], [-2.74, 3.72, 31.88], [-3.0, -1.06, 30.34], [-2.74, 3.72, 28.96], [-3.0, -1.06, 27.56], [-2.74, 3.72, 26.15], [-3.01, -1.07, 24.7], [-2.81, 3.68, 23.31], [-3.01, -1.06, 21.65], [-2.45, 3.72, 20.55], [-7.69, 0.3, 32.99], [-5.35, -0.38, 31.88], [-7.69, 0.3, 30.34], [-5.34, -0.38, 28.96], [-7.69, 0.31, 27.56], [-5.34, -0.38, 26.15], [-7.69, 0.31, 24.77], [-5.28, -0.35, 23.34], [-7.76, 0.29, 22.0], [-5.68, -0.43, 20.61], [-4.04, 1.66, 32.99], [-1.7, 0.98, 31.88], [-4.04, 1.67, 30.34], [-1.7, 0.99, 28.96], [-4.04, 1.67, 27.56], [-1.7, 0.99, 26.15], [-4.04, 1.67, 24.72], [-1.77, 0.95, 23.32], [-4.06, 1.66, 21.68], [-1.64, 1.03, 20.51], [-6.65, -2.44, 32.99], [-4.31, -3.12, 31.88], [-6.65, -2.43, 30.34], [-4.3, -3.11, 28.96], [-6.64, -2.43, 27.56], [-4.3, -3.11, 26.15], [-6.64, -2.43, 24.79], [-4.22, -3.1, 23.29], [-6.6, -2.49, 22.04], [-4.41, -3.22, 20.46]], "relaxed_positions_A": [[-2.09, 3.34, 7.33], [-6.26, -4.15, 7.73], [-6.26, -0.99, 7.98], [-2.09, 0.6, 9.91], [-2.08, 3.81, 10.42], [-6.25, -4.03, 10.84], [-6.25, -2.42, 12.63], [-2.08, 0.71, 13.08], [-2.08, 3.84, 13.53], [-2.08, 5.42, 15.37], [-6.28, -2.37, 15.8], [-2.07, 0.82, 16.24], [-2.18, 2.28, 18.26], [-4.19, 0.06, 18.44], [-6.34, -2.31, 19.16], [-4.17, -2.13, 7.33], [-4.17, 1.32, 7.73], [-2.09, -0.99, 7.98], [-6.25, 0.6, 9.91], [-4.16, -1.66, 10.42], [-4.17, 1.44, 10.84], [-4.16, 3.05, 12.63], [-6.25, 0.71, 13.08], [-4.16, -1.63, 13.53], [-4.14, -0.01, 15.3], [-4.16, 3.11, 15.84], [-6.22, 0.78, 16.19], [-4.23, -2.96, 17.9], [-8.12, 0.1, 18.53], [-4.36, 3.3, 19.11], [-3.0, -1.1, 33.0], [-2.74, 3.69, 31.89], [-3.0, -1.09, 30.35], [-2.74, 3.7, 28.98], [-3.0, -1.09, 27.57], [-2.74, 3.7, 26.17], [-2.99, -1.09, 24.76], [-2.83, 3.65, 23.34], [-2.99, -1.09, 21.68], [-2.45, 3.69, 20.6], [-7.68, 0.27, 33.0], [-5.34, -0.41, 31.89], [-7.68, 0.28, 30.35], [-5.34, -0.41, 28.98], [-7.68, 0.28, 27.57], [-5.34, -0.4, 26.17], [-7.67, 0.28, 24.77], [-5.22, -0.37, 23.36], [-7.74, 0.28, 22.04], [-5.64, -0.45, 20.64], [-4.04, 1.64, 33.0], [-1.7, 0.96, 31.89], [-4.04, 1.64, 30.35], [-1.7, 0.96, 28.98], [-4.04, 1.65, 27.57], [-1.69, 0.96, 26.17], [-4.03, 1.65, 24.78], [-1.77, 0.92, 23.33], [-4.07, 1.61, 21.72], [-1.69, 0.97, 20.5], [-6.64, -2.46, 33.0], [-4.3, -3.14, 31.89], [-6.64, -2.46, 30.35], [-4.3, -3.14, 28.98], [-6.64, -2.45, 27.57], [-4.3, -3.14, 26.17], [-6.64, -2.45, 24.78], [-4.21, -3.12, 23.33], [-6.59, -2.51, 22.07], [-4.33, -3.22, 20.5]], "largest_force_eV_per_A": 0.036}, "run_times": ["structure search with the learned potential PET-MAD and D3 (70 atoms): 82 s on 16 vCPUs (Intel Xeon).", "r²SCAN+rVV10 relaxation of a slab in our DFT code, 5 runs (30 to 70 atoms): 28 to 281 s each on 16 vCPUs (Intel Xeon).", "r²SCAN+rVV10 single point of a slab in our DFT code, 5 runs (30 to 70 atoms): 20 to 214 s each on 16 vCPUs (Intel Xeon)."]}